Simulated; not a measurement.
{"formula": "LaPuN2I", "space_group": "P2_1/m", "property": "magnetic ground state among collinear orders", "method": {"name": "r²SCAN", "program": "dft", "known_error": "On compounds of Ce, Yb and the actinides in our tests, it told rightly whether a magnet has a net moment or is an antiferromagnet in 29 of 41, and gave moments to 30 of 43 that have no magnetic order."}, "notes": ["The moments are spins alone, and a site's is that within a sphere whose radius is about 0.4 of its atom's shortest bond.", "A label such as N1 counts that element's sites, in the structure's order.", "The values with spin–orbit coupling rest on a further run, with no atom moved and the spins started along c. All the others leave it out. A small change in an actinide's spin doesn't show that the coupling matters little.", "A partly filled 5f shell has several states in r²SCAN, and a calculation can end in one that is up to 0.1 eV per atom above the lowest, with another gap and another ranking of the magnetic orders.", "The moments on plutonium are the spins alone, without the orbital moment, which opposes the spin and is usually as large or larger. The real moments on plutonium, and their order, may be quite different, or they may vanish.", "r²SCAN puts the filled 5f levels of plutonium too high and the empty ones too low, so the real gap may be much wider than r²SCAN's, as it was by 1.5 to 2 eV in our tests of three dioxides."], "caution": "Some of these results are doubtful; see the notes after them.", "structure": {"cell": {"a": 7.492, "b": 4.216, "c": 8.073, "beta": 106.62}, "sites": [["La", "2e", 0.1587, 0.25, 0.4203], ["Pu", "2e", 0.1348, 0.25, 0.9107], ["N", "2e", 0.9787, 0.25, 0.1048], ["N", "2e", 0.9948, 0.25, 0.6387], ["I", "2e", 0.5388, 0.25, 0.2469]], "relaxed_in": "r²SCAN", "starting_structure": "a calculated one from the Alexandria database"}, "values": {"magnetic_order": "antiferromagnetic", "kind_of_order_is_decided_in_this_method": true, "net_moment_μB_per_formula_unit": 0.0, "site_moments_μB": {"Pu": [3.55, -3.55, 3.48, -3.48], "N1": [0.21, -0.21, 0.09, -0.09], "N2": [0.09, -0.09]}, "with_spin_orbit": {"sizes_of_spin_moments_μB": {"Pu": 3.32, "N": {"from": 0.07, "to": 0.18}}}, "without_it_on_the_same_k_points": {"sizes_of_spin_moments_μB": {"Pu": 3.51, "N": {"from": 0.08, "to": 0.21}}}}, "ground_state": {"method": "r²SCAN", "program": "dft", "energy_above_hull_meV_per_atom": 0}, "notes_on_the_results": {"notes": ["By their coarse meshes of k-points, the list's energies can be several meV off.", "Spins are opposed in 1/4 of the Pu–Pu pairs at 3.50 Å and in half at 4.22 Å.", "This is the lowest state found from ten collinear starts. The list's distances and energies, per Pu, are from rougher runs with fewer k-points, on the structure relaxed from parallel spins. With the two compared states relaxed and with the full k-points, this state lies 10.4 meV per Pu below parallel spins. The list leaves out further states, from +1.1 up.", "In its magnetic order, a distortion strains the crystal by up to 0.4% and shifts atoms by up to 0.03 Å, which is averaged out in the structure that is given. Before that averaging, half of Pu has 4 N (1 at 2.14, 1 at 2.21 and 2 at 2.27 Å) and half has 4 N at 2.16 to 2.26 Å.", "The ground state's band edges weren't searched for again with spin–orbit coupling, so its gap with that may be too wide."]}}